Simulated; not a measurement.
{"formula": "Y2Pd3ZnAl4", "space_group": "P-4m2", "property": "plasma frequency and Fermi velocity", "method": {"name": "r²SCAN", "program": "The DFT code and BoltzTraP2 26.3.1", "known_error": "In our tests on 28 metals, its plasma frequencies missed the measured ones by 13% in the median and were mostly too high, most of all in the magnets Fe and FeSn, at 1.7 and 2.6 times the measured."}, "notes": ["BoltzTraP2 interpolated the bands from 4752 irreducible k-points. The sums over the Fermi surface are at 300 K, without spin–orbit coupling. The plasma frequency is Drude's, unscreened. All electrons are taken to have one mean free path λ, which isn't calculated. Correlations that make electrons heavier are left out."], "values": {"plasma_frequency_eV": 5.08, "rms_fermi_velocity_1e5_m_per_s": 5.45, "resistivity_times_mean_free_path_1e-16_ohm_m2": 11.1, "lowest_plasma_frequency_eV": 3.56, "highest_plasma_frequency_eV": 5.69, "resistivity_times_mean_free_path_along_best_axis_1e-16_ohm_m2": 8.82, "resistivity_times_mean_free_path_along_worst_axis_1e-16_ohm_m2": 23.0}, "structure": {"cell": {"a": 4.179, "c": 10.547}, "sites": [["Y", "2g", 0, 0.5, 0.249], ["Pd", "1a", 0, 0, 0], ["Pd", "2g", 0, 0.5, 0.633], ["Zn", "1b", 0.5, 0.5, 0], ["Al", "1c", 0.5, 0.5, 0.5], ["Al", "1d", 0, 0, 0.5], ["Al", "2g", 0, 0.5, 0.8656]], "relaxed_in": "r²SCAN", "starting_structure": "a calculated one from the Alexandria database"}, "ground_state": {"method": "r²SCAN", "program": "dft", "energy_above_hull_meV_per_atom": 58, "magnetic_order": "none"}, "notes_on_the_results": {"notes": ["The plasma frequency is 5.69 eV in the ab plane and 3.56 along c, with a root mean square of 5.08. On their own k-mesh, these sums have 0.61 states per eV and atom at the Fermi level.", "The resistivity times λ is 8.82 × 10⁻¹⁶ Ω m² in the ab plane and 23.0 along c, with a harmonic mean of 11.1."]}, "run_times": {"this_property": ["r²SCAN single point with band energies (10 atoms, 256 k-points, bands at 50 k-points): 23 s on 4 vCPUs (AMD EPYC).", "r²SCAN single point with band energies, 14 runs (10 atoms, 256 k-points): from 10 s (bands at 126 k-points) to 45 s (bands at 1,188 k-points) on 16 vCPUs (AMD EPYC), summing to 5.1 min.", "BoltzTraP2, band interpolation and Boltzmann transport, 5 runs (10 atoms): from 7 s (8 bands, 50 irreducible k-points) to 25 s (9 bands, 1,768 irreducible k-points) on 4 vCPUs (AMD EPYC), summing to 55 s.", "BoltzTraP2, band interpolation and Boltzmann transport (10 atoms, 9 bands, 4,752 irreducible k-points): 2.4 min on 32 vCPUs (AMD EPYC).", "Together these used 2.7 vCPU-hours."]}}